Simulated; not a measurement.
{"material": "amorphous Al₀.₇Si₀.₃O₁.₆₅ on InP", "family": "amorphous insulators on silicon, germanium and other cubic channels", "design": {"channel": "InP", "host": "Al", "guest": "Si", "share": 0.3, "nitrogen": 0}, "what": "one periodic stack of amorphous Al₀.₇Si₀.₃O₁.₆₅ and InP(001), with two interfaces", "formula": "Al44In48O116P40Si19", "method": "A stack is periodic, with two abrupt interfaces on InP(001), and has no native oxide, interlayer, hydrogen or fixed charge. Both of the channel's faces end in In. The insulator has just enough extra anions to take the electrons of the faces' cut bonds. The insulator was melted and quenched between the faces by the learned potential PET-MAD, with every mass set to 25 u, under restraints that keep the channel whole, its back bonds free of anions, the anions apart and the film unpolarised. Then r²SCAN relaxed it for up to about eight steps at one k-point, with the channel's inner planes held, and lined up the two sides by the potentials at their atoms. The insulator's edges are medians over 6 cells of the glass alone, which PET-MAD quenched and r²SCAN relaxed. They are from PBE0 with 1/ε∞ of exact exchange, in one snapshot of PET-MAD's zero-point and 300 K vibrations. The channel's edges are HSE06's at r²SCAN's lattice, with the valence edge raised as spin–orbit coupling raises r²SCAN's. The code is our DFT code, but for the channel's lattice and spin–orbit shift and the glass's ε∞, which are VASP's.", "check_against_measurements": {"summary": "This method failed its check, against internal photoemission from one group on 12 channels and photoemission from seven groups on silicon. Between channels, a change in the insulator's conduction edge over the channel's valence edge was 0.68 eV off (root mean square), where 0.5 was allowed and predicting no change gives 0.70. A change of insulator was 0.69 eV off for electrons, against 0.64, and 0.87 for holes, against 0.92. Without silica, both were about twice as far off as predicting no change. Against internal photoemission, the conduction edges of insulators other than silica lay 0.5 eV too low on silicon, on average, and 0.5 eV too high on germanium. Barriers for holes were 0.7 eV too high on average, and Al₂O₃'s and HfO₂'s on silicon 0.9 to 2.3 eV too high. Nine of the alloy channels weren't compared, SiGe among them. The channel's gap, which the barrier for electrons subtracts, is unchecked, as are the density, the permittivity and the bonds.", "properties": {}}, "caveats": ["The potential feels no long-range field, and it sets where the ions near the interface end up, and so the interface's dipole. Melting eight pairs again in r²SCAN moved their mean barriers by up to 0.7 eV, and the standard errors leave that out.", "A stack has a gap if r²SCAN gives it over 0.3 eV at its one k-point. The others are averaged in, and the mean is unsound if they are the majority.", "By our own rule, a cell is partly crystallised if its cations' strongest Bragg peak is over half a perfect crystal's. Glassy ones have 0.15 to 0.4 of it, and some lie between.", "The hybrid's gaps of these glasses can miss those of real films by about 2 eV either way. Silica's is 9.9 eV against a measured 8.9 (Afanas'ev and Stesmans, 2000)."], "against_photoemission": "This very pair wasn't compared. In the check's Al₂O₃ on InP, the insulator's conduction edge over the channel's valence edge is within 0.1 eV of one group's measured value, and the barrier for holes is 1.08 eV above what follows from that group's gap of the insulator. This design may miss by another amount.", "this_stack": {"electron_barrier_ev": 4.051, "hole_barrier_ev": 2.491, "r2scan_gap_at_one_k_point_ev": 1.857}, "mean_of_all_stacks": {"electron_barrier_ev": 3.497, "hole_barrier_ev": 3.041, "percent_with_a_gap": 100.0}, "partly_crystallised": false, "strongest_bragg_peak_of_the_cations": 0.152, "mean_atom_of_the_channel_faces": {"bonds_to_insulator_anions": 2.312, "bonds_to_insulator_cations": 0.375, "bonds_along_the_face": 0.0, "share_with_under_four_bonds": 0.062}, "largest_force_left_ev_angstrom": 0.076, "quench_ps": 13.8, "structure_from_learned_potential": {"lattice_angstrom": [[11.81, 0.0, 0.0], [0.0, 11.81, 0.0], [0.0, 0.0, 34.066]], "sites_fractional": [["In", 0.9818, 0.9726, 0.4403], ["In", 0.2728, 0.2743, 0.4272], ["In", 0.9914, 0.5077, 0.4297], ["In", 0.2712, 0.7901, 0.43], ["In", 0.5124, 0.0342, 0.4298], ["In", 0.7624, 0.2675, 0.4336], ["In", 0.516, 0.5301, 0.4227], ["In", 0.7292, 0.7547, 0.4351], ["P", 0.1209, 0.3753, 0.3902], ["P", 0.3765, 0.1348, 0.3855], ["P", 0.1187, 0.8816, 0.39], ["P", 0.3735, 0.6402, 0.3859], ["P", 0.6336, 0.383, 0.388], ["P", 0.8846, 0.1247, 0.3956], ["P", 0.6225, 0.8871, 0.39], ["P", 0.8651, 0.636, 0.3907], ["In", 0.0005, 0.2449, 0.3474], ["In", 0.2477, 0.0016, 0.3464], ["In", 0.0011, 0.751, 0.3472], ["In", 0.2508, 0.5032, 0.3466], ["In", 0.5077, 0.2581, 0.3449], ["In", 0.7566, 0.0056, 0.3482], ["In", 0.5062, 0.7585, 0.3451], ["In", 0.7547, 0.5065, 0.3451], ["P", 0.125, 0.125, 0.3033], ["P", 0.375, 0.375, 0.3033], ["P", 0.125, 0.625, 0.3033], ["P", 0.375, 0.875, 0.3033], ["P", 0.625, 0.125, 0.3033], ["P", 0.875, 0.375, 0.3033], ["P", 0.625, 0.625, 0.3033], ["P", 0.875, 0.875, 0.3033], ["In", 0.0, 0.0, 0.26], ["In", 0.25, 0.25, 0.26], ["In", 0.0, 0.5, 0.26], ["In", 0.25, 0.75, 0.26], ["In", 0.5, 0.0, 0.26], ["In", 0.75, 0.25, 0.26], ["In", 0.5, 0.5, 0.26], ["In", 0.75, 0.75, 0.26], ["P", 0.125, 0.375, 0.2167], ["P", 0.375, 0.125, 0.2167], ["P", 0.125, 0.875, 0.2167], ["P", 0.375, 0.625, 0.2167], ["P", 0.625, 0.375, 0.2167], ["P", 0.875, 0.125, 0.2167], ["P", 0.625, 0.875, 0.2167], ["P", 0.875, 0.625, 0.2167], ["In", 0.0, 0.25, 0.1733], ["In", 0.25, 0.0, 0.1733], ["In", 0.0, 0.75, 0.1733], ["In", 0.25, 0.5, 0.1733], ["In", 0.5, 0.25, 0.1733], ["In", 0.75, 0.0, 0.1733], ["In", 0.5, 0.75, 0.1733], ["In", 0.75, 0.5, 0.1733], ["P", 0.125, 0.125, 0.13], ["P", 0.375, 0.375, 0.13], ["P", 0.125, 0.625, 0.13], ["P", 0.375, 0.875, 0.13], ["P", 0.625, 0.125, 0.13], ["P", 0.875, 0.375, 0.13], ["P", 0.625, 0.625, 0.13], ["P", 0.875, 0.875, 0.13], ["In", 0.012, 0.9946, 0.085], ["In", 0.2575, 0.242, 0.0859], ["In", 0.006, 0.4935, 0.0891], ["In", 0.2629, 0.7431, 0.086], ["In", 0.5015, 0.9946, 0.0863], ["In", 0.761, 0.2406, 0.0858], ["In", 0.5116, 0.488, 0.0855], ["In", 0.7543, 0.7455, 0.0882], ["P", 0.1251, 0.3678, 0.0465], ["P", 0.3782, 0.1128, 0.0415], ["P", 0.16, 0.8856, 0.0426], ["P", 0.382, 0.608, 0.0408], ["P", 0.6505, 0.3717, 0.0404], ["P", 0.8881, 0.1183, 0.0406], ["P", 0.6326, 0.8664, 0.0435], ["P", 0.884, 0.6206, 0.0462], ["In", 0.012, 0.2499, 0.9957], ["In", 0.2509, 0.0151, 0.9836], ["In", 0.0249, 0.7464, 0.0143], ["In", 0.2344, 0.4973, 0.0003], ["In", 0.527, 0.2256, 0.0061], ["In", 0.761, 0.9904, 0.9998], ["In", 0.5399, 0.7126, 0.0043], ["In", 0.8017, 0.4824, 0.9964], ["O", 0.2049, 0.2216, 0.8993], ["Si", 0.4094, 0.0049, 0.9141], ["Si", 0.4898, 0.3448, 0.9236], ["O", 0.0491, 0.7458, 0.5409], ["Al", 0.3979, 0.9446, 0.5017], ["O", 0.8835, 0.3899, 0.464], ["O", 0.164, 0.3976, 0.7613], ["O", 0.9029, 0.3835, 0.5452], ["O", 0.175, 0.2072, 0.5727], ["Si", 0.5428, 0.2151, 0.6612], ["Si", 0.2702, 0.4287, 0.7879], ["O", 0.1224, 0.63, 0.9793], ["O", 0.8867, 0.2885, 0.6765], ["Al", 0.8201, 0.3236, 0.7213], ["O", 0.9265, 0.9301, 0.9065], ["Si", 0.2142, 0.5938, 0.4765], ["Al", 0.9185, 0.5185, 0.7767], ["O", 0.77, 0.536, 0.7856], ["Al", 0.0832, 0.115, 0.8277], ["O", 0.9787, 0.4728, 0.8221], ["Al", 0.2093, 0.0668, 0.5688], ["O", 0.4179, 0.3172, 0.9658], ["Si", 0.7767, 0.9079, 0.5057], ["Al", 0.4056, 0.0789, 0.7255], ["O", 0.1508, 0.6263, 0.8362], ["Al", 0.8211, 0.822, 0.5831], ["Al", 0.3616, 0.0616, 0.8209], ["Si", 0.9477, 0.4359, 0.5862], ["O", 0.3717, 0.9154, 0.4518], ["Si", 0.3737, 0.4121, 0.4935], ["Al", 0.5819, 0.845, 0.6275], ["Al", 0.6079, 0.554, 0.5023], ["O", 0.6799, 0.8582, 0.5877], ["O", 0.7359, 0.9013, 0.9497], ["O", 0.5405, 0.0332, 0.9113], ["Si", 0.6594, 0.1513, 0.7329], ["O", 0.5681, 0.6264, 0.5444], ["O", 0.7413, 0.0358, 0.5085], ["Al", 0.6057, 0.9018, 0.7188], ["Al", 0.0547, 0.2966, 0.7606], ["Si", 0.5487, 0.2032, 0.574], ["O", 0.0779, 0.1756, 0.733], ["Al", 0.6378, 0.1267, 0.928], ["O", 0.4723, 0.101, 0.6755], ["O", 0.4772, 0.9429, 0.6246], ["Al", 0.0982, 0.1351, 0.9196], ["Al", 0.5791, 0.7826, 0.5516], ["Al", 0.1737, 0.9319, 0.7752], ["Si", 0.8572, 0.4528, 0.5068], ["O", 0.3066, 0.0173, 0.7677], ["O", 0.7453, 0.8646, 0.8718], ["O", 0.3435, 0.4464, 0.537], ["O", 0.2969, 0.8691, 0.67], ["O", 0.1187, 0.9923, 0.9383], ["O", 0.4316, 0.2704, 0.5768], ["O", 0.5221, 0.8168, 0.8912], ["Si", 0.5975, 0.59, 0.9331], ["Al", 0.8883, 0.1691, 0.8948], ["O", 0.6816, 0.0182, 0.7299], ["Al", 0.6209, 0.1231, 0.5055], ["O", 0.947, 0.4136, 0.9676], ["Al", 0.4192, 0.9799, 0.5769], ["Si", 0.0392, 0.6127, 0.5356], ["O", 0.8851, 0.8128, 0.7063], ["Al", 0.3606, 0.9968, 0.6542], ["O", 0.9342, 0.3856, 0.7492], ["O", 0.0688, 0.743, 0.6758], ["Si", 0.6692, 0.4623, 0.7653], ["O", 0.2617, 0.8128, 0.7877], ["Al", 0.3908, 0.8698, 0.7657], ["Al", 0.2812, 0.261, 0.9423], ["O", 0.5859, 0.7484, 0.8244], ["O", 0.9299, 0.1231, 0.6228], ["O", 0.4615, 0.9377, 0.8057], ["O", 0.5157, 0.7365, 0.6024], ["O", 0.074, 0.9887, 0.8036], ["O", 0.5333, 0.4737, 0.923], ["O", 0.312, 0.5669, 0.7839], ["Al", 0.5873, 0.7013, 0.7769], ["Al", 0.7522, 0.7489, 0.7002], ["Al", 0.0313, 0.8914, 0.5344], ["O", 0.4635, 0.9344, 0.7251], ["Si", 0.1483, 0.6633, 0.9324], ["O", 0.7159, 0.4296, 0.7222], ["Al", 0.1601, 0.8644, 0.6826], ["O", 0.8762, 0.8874, 0.5405], ["Al", 0.138, 0.1156, 0.6931], ["Al", 0.0564, 0.4271, 0.9304], ["O", 0.2681, 0.3854, 0.6245], ["Al", 0.1, 0.5028, 0.8544], ["Si", 0.0213, 0.8935, 0.9375], ["O", 0.3642, 0.8916, 0.9386], ["O", 0.4365, 0.4999, 0.6117], ["O", 0.2811, 0.667, 0.9274], ["O", 0.1216, 0.6181, 0.4422], ["O", 0.0844, 0.7799, 0.9233], ["O", 0.2919, 0.7034, 0.4813], ["O", 0.0814, 0.9776, 0.575], ["Al", 0.3941, 0.7554, 0.9133], ["O", 0.3818, 0.5347, 0.6982], ["O", 0.0173, 0.1144, 0.8744], ["Al", 0.3654, 0.3953, 0.5833], ["O", 0.3696, 0.9841, 0.8682], ["O", 0.1132, 0.8656, 0.7332], ["Al", 0.5375, 0.595, 0.596], ["O", 0.0848, 0.9889, 0.6646], ["O", 0.6359, 0.1714, 0.4548], ["O", 0.1706, 0.1806, 0.9726], ["O", 0.6724, 0.6333, 0.8975], ["O", 0.2808, 0.0826, 0.6944], ["O", 0.3571, 0.7413, 0.8559], ["O", 0.6241, 0.6306, 0.4574], ["O", 0.0247, 0.2447, 0.8089], ["Al", 0.4591, 0.8485, 0.8462], ["O", 0.4961, 0.6795, 0.9464], ["O", 0.977, 0.6385, 0.7551], ["O", 0.651, 0.8343, 0.6733], ["O", 0.4624, 0.3222, 0.6673], ["O", 0.5059, 0.0395, 0.489], ["O", 0.6808, 0.8108, 0.5113], ["O", 0.6552, 0.5626, 0.6233], ["Al", 0.0049, 0.9971, 0.6202], ["O", 0.8408, 0.2771, 0.8664], ["O", 0.5259, 0.0729, 0.562], ["O", 0.6015, 0.2071, 0.6183], ["O", 0.0849, 0.5622, 0.9082], ["O", 0.7272, 0.4772, 0.5107], ["O", 0.2392, 0.3977, 0.8344], ["O", 0.6503, 0.2147, 0.6906], ["O", 0.2311, 0.1416, 0.8303], ["O", 0.7662, 0.2137, 0.7513], ["O", 0.384, 0.3688, 0.772], ["O", 0.8209, 0.6649, 0.6612], ["O", 0.1503, 0.5576, 0.5163], ["O", 0.0289, 0.5422, 0.5769], ["Al", 0.2926, 0.2625, 0.8566], ["O", 0.3507, 0.1057, 0.9407], ["O", 0.8377, 0.8742, 0.4631], ["O", 0.3034, 0.0052, 0.5354], ["O", 0.6489, 0.1207, 0.9799], ["O", 0.4594, 0.8654, 0.5411], ["O", 0.9165, 0.8701, 0.6208], ["O", 0.8537, 0.4745, 0.6173], ["O", 0.5644, 0.5594, 0.7604], ["O", 0.9341, 0.5707, 0.5057], ["Si", 0.9656, 0.2371, 0.6447], ["Al", 0.3875, 0.4442, 0.6591], ["O", 0.6119, 0.3613, 0.7898], ["O", 0.4484, 0.7298, 0.7571], ["O", 0.6671, 0.5863, 0.9752], ["O", 0.4997, 0.4642, 0.4819], ["O", 0.9666, 0.1908, 0.9395], ["O", 0.521, 0.165, 0.7517], ["Al", 0.2676, 0.6878, 0.8181], ["O", 0.4263, 0.2002, 0.8261], ["O", 0.1938, 0.3957, 0.9518], ["Al", 0.0114, 0.7544, 0.7294], ["O", 0.2888, 0.4817, 0.4629], ["Al", 0.9345, 0.7708, 0.6587], ["O", 0.1037, 0.2184, 0.6561], ["Al", 0.416, 0.5811, 0.7443], ["Al", 0.4915, 0.2785, 0.7881], ["Si", 0.7841, 0.5913, 0.6206], ["O", 0.0473, 0.378, 0.882], ["Al", 0.6476, 0.7573, 0.8717], ["O", 0.6277, 0.2409, 0.5373], ["Al", 0.1652, 0.2856, 0.6139], ["O", 0.96, 0.8734, 0.9794], ["O", 0.0625, 0.958, 0.4912], ["Si", 0.7895, 0.9353, 0.9081], ["O", 0.0131, 0.3359, 0.6108], ["O", 0.3855, 0.3201, 0.8948], ["Al", 0.9538, 0.3356, 0.843], ["O", 0.5992, 0.2664, 0.9216], ["O", 0.3597, 0.284, 0.4775], ["O", 0.302, 0.0364, 0.6079], ["O", 0.6707, 0.7752, 0.7423], ["O", 0.7685, 0.0785, 0.9052], ["O", 0.828, 0.6759, 0.5867]]}, "structure_after_r2scan": {"lattice_angstrom": [[11.81, 0.0, 0.0], [0.0, 11.81, 0.0], [0.0, 0.0, 34.066]], "sites_fractional": [["In", 0.9656, 0.9697, 0.4419], ["In", 0.2596, 0.2702, 0.4283], ["In", 0.9794, 0.507, 0.4319], ["In", 0.2622, 0.7869, 0.4317], ["In", 0.4983, 0.0315, 0.4317], ["In", 0.7516, 0.2657, 0.4342], ["In", 0.5066, 0.5262, 0.4225], ["In", 0.7176, 0.7527, 0.4352], ["P", 0.1112, 0.3763, 0.3912], ["P", 0.3683, 0.1352, 0.3859], ["P", 0.1101, 0.8822, 0.3918], ["P", 0.3651, 0.6398, 0.3866], ["P", 0.6273, 0.3823, 0.388], ["P", 0.8765, 0.1242, 0.3963], ["P", 0.6131, 0.8879, 0.3907], ["P", 0.8574, 0.6365, 0.3915], ["In", 0.9968, 0.2425, 0.3476], ["In", 0.2431, 0.9977, 0.347], ["In", 0.9982, 0.7487, 0.3479], ["In", 0.2463, 0.4994, 0.347], ["In", 0.5035, 0.2543, 0.3453], ["In", 0.7519, 0.0023, 0.3486], ["In", 0.502, 0.7546, 0.3454], ["In", 0.752, 0.5042, 0.3453], ["P", 0.125, 0.125, 0.3033], ["P", 0.375, 0.375, 0.3033], ["P", 0.125, 0.625, 0.3033], ["P", 0.375, 0.875, 0.3033], ["P", 0.625, 0.125, 0.3033], ["P", 0.875, 0.375, 0.3033], ["P", 0.625, 0.625, 0.3033], ["P", 0.875, 0.875, 0.3033], ["In", 0.0, 0.0, 0.26], ["In", 0.25, 0.25, 0.26], ["In", 0.0, 0.5, 0.26], ["In", 0.25, 0.75, 0.26], ["In", 0.5, 0.0, 0.26], ["In", 0.75, 0.25, 0.26], ["In", 0.5, 0.5, 0.26], ["In", 0.75, 0.75, 0.26], ["P", 0.125, 0.375, 0.2167], ["P", 0.375, 0.125, 0.2167], ["P", 0.125, 0.875, 0.2167], ["P", 0.375, 0.625, 0.2167], ["P", 0.625, 0.375, 0.2167], ["P", 0.875, 0.125, 0.2167], ["P", 0.625, 0.875, 0.2167], ["P", 0.875, 0.625, 0.2167], ["In", 0.0, 0.25, 0.1733], ["In", 0.25, 0.0, 0.1733], ["In", 0.0, 0.75, 0.1733], ["In", 0.25, 0.5, 0.1733], ["In", 0.5, 0.25, 0.1733], ["In", 0.75, 0.0, 0.1733], ["In", 0.5, 0.75, 0.1733], ["In", 0.75, 0.5, 0.1733], ["P", 0.125, 0.125, 0.13], ["P", 0.375, 0.375, 0.13], ["P", 0.125, 0.625, 0.13], ["P", 0.375, 0.875, 0.13], ["P", 0.625, 0.125, 0.13], ["P", 0.875, 0.375, 0.13], ["P", 0.625, 0.625, 0.13], ["P", 0.875, 0.875, 0.13], ["In", 0.0085, 0.9971, 0.0855], ["In", 0.2565, 0.2425, 0.0858], ["In", 0.0046, 0.495, 0.0884], ["In", 0.2618, 0.7432, 0.0857], ["In", 0.4994, 0.9963, 0.0857], ["In", 0.7578, 0.2418, 0.0859], ["In", 0.5082, 0.491, 0.0852], ["In", 0.7514, 0.7465, 0.0885], ["P", 0.1225, 0.367, 0.0467], ["P", 0.3732, 0.1122, 0.0408], ["P", 0.1539, 0.8863, 0.0433], ["P", 0.3779, 0.6086, 0.04], ["P", 0.643, 0.371, 0.0405], ["P", 0.8807, 0.1164, 0.0418], ["P", 0.6273, 0.8633, 0.0438], ["P", 0.8761, 0.6198, 0.0463], ["In", 0.9993, 0.2506, 0.9981], ["In", 0.2353, 0.0168, 0.9851], ["In", 0.0156, 0.7493, 0.0158], ["In", 0.2344, 0.4908, 0.9996], ["In", 0.5211, 0.2265, 0.0044], ["In", 0.7608, 0.979, 0.0005], ["In", 0.5334, 0.7139, 0.0024], ["In", 0.7868, 0.4837, 0.9972], ["O", 0.179, 0.2229, 0.9005], ["Si", 0.3891, 0.0011, 0.9152], ["Si", 0.4657, 0.3415, 0.9279], ["O", 0.0226, 0.7466, 0.5434], ["Al", 0.3747, 0.9531, 0.5036], ["O", 0.868, 0.3886, 0.4652], ["O", 0.1295, 0.399, 0.766], ["O", 0.8792, 0.3828, 0.5462], ["O", 0.1409, 0.208, 0.574], ["Si", 0.5071, 0.2151, 0.6626], ["Si", 0.2434, 0.4216, 0.79], ["O", 0.1133, 0.6245, 0.9842], ["O", 0.857, 0.2895, 0.6796], ["Al", 0.7868, 0.3199, 0.7242], ["O", 0.9059, 0.9198, 0.909], ["Si", 0.1973, 0.5951, 0.4795], ["Al", 0.877, 0.5197, 0.7789], ["O", 0.7288, 0.5381, 0.7872], ["Al", 0.0549, 0.1142, 0.8298], ["O", 0.9317, 0.4821, 0.8264], ["Al", 0.1774, 0.0682, 0.57], ["O", 0.3897, 0.3266, 0.9697], ["Si", 0.7511, 0.9098, 0.5068], ["Al", 0.3714, 0.0759, 0.7265], ["O", 0.1176, 0.631, 0.8396], ["Al", 0.7885, 0.8236, 0.5845], ["Al", 0.3327, 0.0553, 0.8217], ["Si", 0.9195, 0.4365, 0.5875], ["O", 0.3563, 0.9174, 0.4535], ["Si", 0.3571, 0.4142, 0.4942], ["Al", 0.5468, 0.8416, 0.628], ["Al", 0.5895, 0.5573, 0.5025], ["O", 0.647, 0.8574, 0.589], ["O", 0.7148, 0.8926, 0.9503], ["O", 0.5209, 0.0291, 0.9141], ["Si", 0.6253, 0.1461, 0.7335], ["O", 0.544, 0.6272, 0.5444], ["O", 0.7179, 0.0386, 0.5095], ["Al", 0.5689, 0.8969, 0.719], ["Al", 0.022, 0.298, 0.7637], ["Si", 0.5148, 0.2009, 0.5759], ["O", 0.045, 0.1787, 0.7355], ["Al", 0.6206, 0.1158, 0.9328], ["O", 0.4356, 0.1007, 0.6763], ["O", 0.4397, 0.9367, 0.6268], ["Al", 0.0758, 0.1353, 0.9213], ["Al", 0.5495, 0.7835, 0.552], ["Al", 0.1387, 0.9271, 0.7777], ["Si", 0.8386, 0.4529, 0.5074], ["O", 0.2723, 0.012, 0.7693], ["O", 0.7241, 0.8609, 0.872], ["O", 0.3283, 0.4489, 0.5378], ["O", 0.2586, 0.8677, 0.6716], ["O", 0.0959, 0.9949, 0.9411], ["O", 0.3963, 0.2662, 0.5778], ["O", 0.4991, 0.8139, 0.8913], ["Si", 0.5779, 0.5849, 0.932], ["Al", 0.8656, 0.168, 0.8979], ["O", 0.6457, 0.0131, 0.7297], ["Al", 0.6007, 0.1297, 0.5057], ["O", 0.9316, 0.4127, 0.9701], ["Al", 0.3855, 0.9783, 0.5792], ["Si", 0.0183, 0.6133, 0.5377], ["O", 0.8477, 0.8113, 0.7074], ["Al", 0.3241, 0.994, 0.6558], ["O", 0.8976, 0.3837, 0.7539], ["O", 0.0318, 0.7423, 0.6777], ["Si", 0.6317, 0.4596, 0.7668], ["O", 0.2277, 0.8086, 0.7898], ["Al", 0.3554, 0.8657, 0.7664], ["Al", 0.2603, 0.2607, 0.9424], ["O", 0.5579, 0.7468, 0.8246], ["O", 0.8963, 0.1249, 0.6249], ["O", 0.4295, 0.9324, 0.8059], ["O", 0.4824, 0.7339, 0.6021], ["O", 0.0406, 0.9879, 0.806], ["O", 0.5167, 0.4663, 0.9222], ["O", 0.2812, 0.562, 0.7867], ["Al", 0.5541, 0.6959, 0.7774], ["Al", 0.7162, 0.7456, 0.7005], ["Al", 0.0026, 0.8917, 0.537], ["O", 0.4271, 0.9309, 0.7256], ["Si", 0.1285, 0.6625, 0.9376], ["O", 0.6821, 0.4252, 0.7245], ["Al", 0.1227, 0.8636, 0.6849], ["O", 0.8475, 0.8876, 0.5423], ["Al", 0.1032, 0.1159, 0.6956], ["Al", 0.0372, 0.4298, 0.9327], ["O", 0.236, 0.3857, 0.625], ["Al", 0.0406, 0.5283, 0.86], ["Si", 0.9987, 0.8977, 0.9421], ["O", 0.3438, 0.8877, 0.9397], ["O", 0.4068, 0.4979, 0.6128], ["O", 0.259, 0.6619, 0.9282], ["O", 0.1038, 0.6211, 0.4458], ["O", 0.0664, 0.7823, 0.9342], ["O", 0.2788, 0.702, 0.4834], ["O", 0.0498, 0.9787, 0.5776], ["Al", 0.3717, 0.7513, 0.9137], ["O", 0.3445, 0.5365, 0.699], ["O", 0.9919, 0.112, 0.877], ["Al", 0.3358, 0.394, 0.5843], ["O", 0.349, 0.9813, 0.8695], ["O", 0.0767, 0.8626, 0.7357], ["Al", 0.5058, 0.5931, 0.5953], ["O", 0.0482, 0.9894, 0.6674], ["O", 0.6213, 0.1747, 0.4553], ["O", 0.1545, 0.1817, 0.9743], ["O", 0.6505, 0.6301, 0.8962], ["O", 0.2452, 0.0804, 0.6966], ["O", 0.3308, 0.7372, 0.8571], ["O", 0.6097, 0.6315, 0.4573], ["O", 0.9961, 0.2471, 0.8127], ["Al", 0.4342, 0.8427, 0.8461], ["O", 0.4756, 0.6724, 0.9459], ["O", 0.9369, 0.6375, 0.7567], ["O", 0.615, 0.8292, 0.6738], ["O", 0.4271, 0.3223, 0.6694], ["O", 0.4827, 0.049, 0.4907], ["O", 0.6535, 0.8146, 0.5122], ["O", 0.6233, 0.5615, 0.623], ["Al", 0.9709, 0.9988, 0.6224], ["O", 0.817, 0.2787, 0.8713], ["O", 0.4938, 0.0699, 0.5662], ["O", 0.5673, 0.2111, 0.62], ["O", 0.048, 0.573, 0.9135], ["O", 0.7086, 0.4793, 0.5103], ["O", 0.2331, 0.384, 0.8353], ["O", 0.6153, 0.2121, 0.6919], ["O", 0.2033, 0.1327, 0.8334], ["O", 0.7315, 0.2078, 0.7528], ["O", 0.3525, 0.3641, 0.7689], ["O", 0.7867, 0.6636, 0.6617], ["O", 0.1337, 0.5627, 0.5199], ["O", 0.0026, 0.5416, 0.5785], ["Al", 0.2712, 0.2545, 0.8577], ["O", 0.3305, 0.104, 0.9412], ["O", 0.8165, 0.8762, 0.4648], ["O", 0.2739, 0.0088, 0.5365], ["O", 0.643, 0.1087, 0.9838], ["O", 0.4305, 0.8681, 0.5422], ["O", 0.882, 0.8721, 0.6226], ["O", 0.8225, 0.4754, 0.6173], ["O", 0.5269, 0.5547, 0.7611], ["O", 0.9178, 0.5689, 0.5063], ["Si", 0.9336, 0.2383, 0.6469], ["Al", 0.3539, 0.4449, 0.66], ["O", 0.5773, 0.3584, 0.792], ["O", 0.4138, 0.7261, 0.7589], ["O", 0.6504, 0.5826, 0.9737], ["O", 0.4818, 0.4673, 0.4818], ["O", 0.9453, 0.189, 0.9424], ["O", 0.4874, 0.16, 0.7524], ["Al", 0.2379, 0.6833, 0.82], ["O", 0.3978, 0.1944, 0.8264], ["O", 0.1751, 0.3979, 0.9513], ["Al", 0.9733, 0.7529, 0.7308], ["O", 0.2672, 0.4815, 0.4651], ["Al", 0.8989, 0.771, 0.6598], ["O", 0.072, 0.2174, 0.6578], ["Al", 0.3798, 0.5777, 0.7455], ["Al", 0.4577, 0.2748, 0.7878], ["Si", 0.7519, 0.5915, 0.6206], ["O", 0.0204, 0.3911, 0.8834], ["Al", 0.6242, 0.7552, 0.8711], ["O", 0.5959, 0.2401, 0.5398], ["Al", 0.133, 0.2851, 0.6155], ["O", 0.936, 0.8843, 0.9846], ["O", 0.0376, 0.9595, 0.4942], ["Si", 0.7685, 0.9286, 0.909], ["O", 0.982, 0.3371, 0.6132], ["O", 0.3671, 0.3054, 0.8982], ["Al", 0.9258, 0.3395, 0.8462], ["O", 0.5715, 0.257, 0.9344], ["O", 0.3464, 0.2854, 0.4785], ["O", 0.2675, 0.0363, 0.6096], ["O", 0.6342, 0.7706, 0.7425], ["O", 0.7494, 0.0725, 0.9076], ["O", 0.7975, 0.6775, 0.5874]]}, "definitions": "The barrier for holes is the channel's valence edge less the insulator's, and that for electrons is the insulator's conduction edge less the channel's. By our own rule, the glass's valence edge passes over one filled level for every 20 anions, which in oxides usually puts it 0.2 to 0.7 eV under the highest, and with nitrogen can put it further. Its conduction edge passes over up to as many empty levels that are spread over fewer than ten atoms.", "run_times": ["r²SCAN and HSE06 on the channel's crystal in our DFT code (8 atoms): 28 s on 16 vCPUs (AMD EPYC).", "melt, quench and vibrations of the glass with PET-MAD, 6 runs (122 atoms): 1,939 to 2,261 s each on 4 vCPUs (AMD EPYC, Intel Xeon).", "r²SCAN relaxation of the glass in our DFT code, 6 runs (122 atoms): 97 to 336 s each on 16 vCPUs (AMD EPYC, Intel Xeon).", "levels of the glass in our DFT code, once with HSE06 and twice with dielectric-dependent PBE0, 6 runs (122 atoms): 254 to 381 s each on 16 vCPUs (Intel Xeon).", "melt and quench of the insulator on the channel with PET-MAD, 10 runs (267 atoms): 795 to 1,652 s each on 16 vCPUs (AMD EPYC, Intel Xeon).", "r²SCAN relaxation of the stack in our DFT code, 10 runs (267 atoms): 190 to 432 s each on 16 vCPUs (AMD EPYC, Intel Xeon)."]}